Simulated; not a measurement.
{"formula": "Pt3Pb2Se2", "space_group": "Cmcm", "property": "electric field gradients and quadrupole couplings", "method": {"name": "r²SCAN", "program": "dft", "known_error": "In our tests on 74 crystals, 83 quadrupole couplings of various elements lay typically 10% from the measured ones, and within 25% four times in five, though small ones can be far off."}, "notes": ["The gradients are for atoms at rest. Vzz is the tensor's principal value of largest size. A site's number counts its element's sites in the structure's order.", "Spin–orbit coupling is left out, which can move the gradients at and beside Pt and Pb. In our tests it moved some heavy elements' by next to nothing, and Bi's in Bi₂Se₃ by over half.", "We haven't compared a gradient at Pb1 and Pb2 with measurement, so the known error doesn't cover it."], "caution": "Some of these results are doubtful; see the notes after them.", "structure": {"cell": {"a": 9.115, "b": 12.601, "c": 5.624}, "sites": [["Pt", "4c", 0, 0.1624, 0.25], ["Pt", "8e", 0.2753, 0, 0], ["Pb", "4c", 0, 0.3825, 0.25], ["Pb", "4c", 0, 0.8924, 0.25], ["Se", "8g", 0.2332, 0.6586, 0.25]], "relaxed_in": "r²SCAN", "starting_structure": "a calculated one from the Open Quantum Materials Database"}, "values": {"sites": {"Pt1": {"Vzz_1e21_V_per_m2": null}, "Pt2": {"Vzz_1e21_V_per_m2": null}, "Pb1": {"Vzz_1e21_V_per_m2": 36.5, "asymmetry": 0.44, "Vzz_axis": "along c"}, "Pb2": {"Vzz_1e21_V_per_m2": -40.9, "asymmetry": 0.2, "Vzz_axis": "along c"}, "Se": {"Vzz_1e21_V_per_m2": -5.78, "asymmetry": 0.6}}}, "ground_state": {"method": "r²SCAN", "program": "dft", "energy_above_hull_meV_per_atom": 0, "magnetic_order": "none"}, "notes_on_the_results": {"notes": ["In 10²¹ V/m², Vzz comes out as −28.6 (asymmetry 0.05) at Pt1 and +21.2 (asymmetry 0.85) at Pt2. That isn't given as a value, since it's what is left of large parts that cancel, on which our codes have disagreed.", "By Löwdin's projections, Pb1's p orbital along the axis of Vzz holds 0.55 electrons, and the two across it 0.74 each on average; Pb2's p orbital along the axis of Vzz holds 0.80 electrons, and the two across it 0.62 each on average. These counts move charge from anions to cations, so they compare only between sites with like neighbours, and to about 0.03 electron. In our tests an imbalance of under 0.2 electron followed the gradient poorly.", "At Se, a coarser mesh of k-points may change the gradient by up to a quarter, or by 0.04 × 10²¹ V/m² where it is small.", "Where the asymmetry is near 1, Vzz's sign and axis say little."]}, "run_times": {"this_property": ["r²SCAN single point with electric field gradients, 2 runs (14 atoms): 15 s (288 k-points) and 23 s (576 k-points) on 16 vCPUs (AMD EPYC).", "r²SCAN single point (14 atoms, 288 k-points): 21 s on 16 vCPUs (AMD EPYC).", "Together these used 16 vCPU-minutes."]}}